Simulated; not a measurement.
{"material": "amorphous HfO₂ on InGaSb₂", "family": "amorphous insulators on silicon, germanium and other cubic channels", "design": {"channel": "InGaSb2", "host": "Hf", "guest": null, "share": 0.5, "nitrogen": 0}, "what": "one periodic stack of amorphous HfO₂ and InGaSb₂(001), with two interfaces", "formula": "Ga24Hf54In24O120Sb40", "method": "A stack is periodic, with two abrupt interfaces on InGaSb₂(001), and has no native oxide, interlayer, hydrogen or fixed charge. Both of the channel's faces end in Ga and In. The insulator has just enough extra anions to take the electrons of the faces' cut bonds. The channel is an unstrained, ordered cell of eight atoms, and not a random alloy. The insulator was melted and quenched between the faces by the learned potential PET-MAD, with every mass set to 25 u, under restraints that keep the channel whole, its back bonds free of anions, the anions apart and the film unpolarised. Then r²SCAN relaxed it for up to about eight steps at one k-point, with the channel's inner planes held, and lined up the two sides by the potentials at their atoms. The insulator's edges are medians over 6 cells of the glass alone, which PET-MAD quenched and r²SCAN relaxed. They are from PBE0 with 1/ε∞ of exact exchange, in one snapshot of PET-MAD's zero-point and 300 K vibrations. The channel's edges are HSE06's at r²SCAN's lattice, with the valence edge raised as spin–orbit coupling raises r²SCAN's. The code is our DFT code, but for the channel's lattice and spin–orbit shift and the glass's ε∞, which are VASP's.", "check_against_measurements": {"summary": "This method failed its check, against internal photoemission from one group on 12 channels and photoemission from seven groups on silicon. Between channels, a change in the insulator's conduction edge over the channel's valence edge was 0.68 eV off (root mean square), where 0.5 was allowed and predicting no change gives 0.70. A change of insulator was 0.69 eV off for electrons, against 0.64, and 0.87 for holes, against 0.92. Without silica, both were about twice as far off as predicting no change. Against internal photoemission, the conduction edges of insulators other than silica lay 0.5 eV too low on silicon, on average, and 0.5 eV too high on germanium. Barriers for holes were 0.7 eV too high on average, and Al₂O₃'s and HfO₂'s on silicon 0.9 to 2.3 eV too high. Nine of the alloy channels weren't compared, SiGe among them. The channel's gap, which the barrier for electrons subtracts, is unchecked, as are the density, the permittivity and the bonds.", "properties": {}}, "caveats": ["The potential feels no long-range field, and it sets where the ions near the interface end up, and so the interface's dipole. Melting eight pairs again in r²SCAN moved their mean barriers by up to 0.7 eV, and the standard errors leave that out.", "A stack has a gap if r²SCAN gives it over 0.3 eV at its one k-point. The others are averaged in, and the mean is unsound if they are the majority.", "By our own rule, a cell is partly crystallised if its cations' strongest Bragg peak is over half a perfect crystal's. Glassy ones have 0.15 to 0.4 of it, and some lie between.", "The hybrid's gaps of these glasses can miss those of real films by about 2 eV either way. Silica's is 9.9 eV against a measured 8.9 (Afanas'ev and Stesmans, 2000)."], "caution": "Some of these results are doubtful; see the notes after them.", "this_stack": {"electron_barrier_ev": 2.757, "hole_barrier_ev": 3.354, "r2scan_gap_at_one_k_point_ev": 1.001}, "mean_of_all_stacks": {"electron_barrier_ev": 2.928, "hole_barrier_ev": 3.184, "percent_with_a_gap": 100.0}, "partly_crystallised": false, "strongest_bragg_peak_of_the_cations": 0.195, "mean_atom_of_the_channel_faces": {"bonds_to_insulator_anions": 2.312, "bonds_to_insulator_cations": 0.188, "bonds_along_the_face": 0.0, "share_with_under_four_bonds": 0.0}, "largest_force_left_ev_angstrom": 0.041, "quench_ps": 13.8, "structure_from_learned_potential": {"lattice_angstrom": [[12.697, 0.0, 0.0], [0.0, 12.697, 0.0], [0.0, 0.0, 32.24]], "sites_fractional": [["Ga", 0.0155, 0.0562, 0.4938], ["In", 0.2197, 0.2491, 0.487], ["Ga", 0.9751, 0.4979, 0.4992], ["In", 0.2803, 0.8131, 0.4911], ["Ga", 0.5055, 0.9958, 0.4951], ["In", 0.6791, 0.2294, 0.5116], ["Ga", 0.5226, 0.5291, 0.4776], ["In", 0.7248, 0.7612, 0.4982], ["Sb", 0.1003, 0.39, 0.4419], ["Sb", 0.378, 0.1218, 0.4468], ["Sb", 0.1135, 0.8989, 0.4446], ["Sb", 0.3696, 0.6389, 0.4427], ["Sb", 0.6218, 0.3661, 0.4435], ["Sb", 0.8659, 0.1444, 0.4466], ["Sb", 0.6115, 0.8789, 0.4404], ["Sb", 0.8765, 0.6387, 0.4508], ["Ga", 0.994, 0.2484, 0.3952], ["In", 0.2542, 0.0032, 0.3926], ["Ga", 0.0006, 0.7528, 0.3973], ["In", 0.2465, 0.4996, 0.3939], ["Ga", 0.4951, 0.2454, 0.3954], ["In", 0.7553, 0.0048, 0.3953], ["Ga", 0.4981, 0.7501, 0.3935], ["In", 0.7583, 0.5059, 0.3963], ["Sb", 0.1164, 0.125, 0.3446], ["Sb", 0.3836, 0.375, 0.3446], ["Sb", 0.1164, 0.625, 0.3446], ["Sb", 0.3836, 0.875, 0.3446], ["Sb", 0.6164, 0.125, 0.3446], ["Sb", 0.8836, 0.375, 0.3446], ["Sb", 0.6164, 0.625, 0.3446], ["Sb", 0.8836, 0.875, 0.3446], ["Ga", 0.0, 0.0, 0.2954], ["In", 0.25, 0.25, 0.2954], ["Ga", 0.0, 0.5, 0.2954], ["In", 0.25, 0.75, 0.2954], ["Ga", 0.5, 0.0, 0.2954], ["In", 0.75, 0.25, 0.2954], ["Ga", 0.5, 0.5, 0.2954], ["In", 0.75, 0.75, 0.2954], ["Sb", 0.1164, 0.375, 0.2462], ["Sb", 0.3836, 0.125, 0.2462], ["Sb", 0.1164, 0.875, 0.2462], ["Sb", 0.3836, 0.625, 0.2462], ["Sb", 0.6164, 0.375, 0.2462], ["Sb", 0.8836, 0.125, 0.2462], ["Sb", 0.6164, 0.875, 0.2462], ["Sb", 0.8836, 0.625, 0.2462], ["Ga", 0.0, 0.25, 0.1969], ["In", 0.25, 0.0, 0.1969], ["Ga", 0.0, 0.75, 0.1969], ["In", 0.25, 0.5, 0.1969], ["Ga", 0.5, 0.25, 0.1969], ["In", 0.75, 0.0, 0.1969], ["Ga", 0.5, 0.75, 0.1969], ["In", 0.75, 0.5, 0.1969], ["Sb", 0.1164, 0.125, 0.1477], ["Sb", 0.3836, 0.375, 0.1477], ["Sb", 0.1164, 0.625, 0.1477], ["Sb", 0.3836, 0.875, 0.1477], ["Sb", 0.6164, 0.125, 0.1477], ["Sb", 0.8836, 0.375, 0.1477], ["Sb", 0.6164, 0.625, 0.1477], ["Sb", 0.8836, 0.875, 0.1477], ["Ga", 0.0068, 0.0002, 0.0975], ["In", 0.2466, 0.2526, 0.0944], ["Ga", 0.0067, 0.4916, 0.0966], ["In", 0.258, 0.744, 0.0996], ["Ga", 0.5099, 0.9908, 0.0981], ["In", 0.7577, 0.244, 0.0978], ["Ga", 0.4993, 0.4976, 0.0972], ["In", 0.7538, 0.7456, 0.0994], ["Sb", 0.1198, 0.3831, 0.0383], ["Sb", 0.3888, 0.1151, 0.0507], ["Sb", 0.1449, 0.889, 0.0535], ["Sb", 0.3873, 0.6252, 0.0463], ["Sb", 0.622, 0.3693, 0.0501], ["Sb", 0.9001, 0.1321, 0.0451], ["Sb", 0.6359, 0.8738, 0.0501], ["Sb", 0.8858, 0.6176, 0.0505], ["Ga", 0.9876, 0.267, 0.9874], ["In", 0.3204, 0.959, 0.9917], ["Ga", 0.0208, 0.7511, 0.018], ["In", 0.2278, 0.5489, 0.9911], ["Ga", 0.5364, 0.211, 0.0055], ["In", 0.7687, 0.008, 0.9964], ["Ga", 0.5248, 0.7408, 0.0001], ["In", 0.7325, 0.5155, 0.0009], ["O", 0.3959, 0.0635, 0.9459], ["O", 0.5632, 0.573, 0.619], ["Hf", 0.0829, 0.4643, 0.7202], ["O", 0.5702, 0.2143, 0.7399], ["Hf", 0.5541, 0.8828, 0.7494], ["O", 0.8797, 0.0326, 0.9367], ["O", 0.1753, 0.9949, 0.8134], ["Hf", 0.9531, 0.2632, 0.5504], ["Hf", 0.844, 0.3741, 0.7307], ["Hf", 0.6054, 0.6403, 0.6744], ["O", 0.5736, 0.5001, 0.8706], ["O", 0.0819, 0.8683, 0.6382], ["O", 0.1982, 0.6052, 0.6175], ["O", 0.9173, 0.4997, 0.7051], ["O", 0.0011, 0.6445, 0.64], ["O", 0.6942, 0.894, 0.6222], ["Hf", 0.7354, 0.0266, 0.5684], ["O", 0.0515, 0.3729, 0.5854], ["O", 0.0809, 0.4487, 0.6571], ["Hf", 0.6384, 0.7606, 0.8398], ["O", 0.6924, 0.9174, 0.8506], ["Hf", 0.0109, 0.0658, 0.9067], ["O", 0.2669, 0.9533, 0.6896], ["O", 0.6755, 0.9809, 0.7122], ["O", 0.3317, 0.1795, 0.688], ["O", 0.7291, 0.6189, 0.7144], ["Hf", 0.5813, 0.2195, 0.628], ["Hf", 0.116, 0.7942, 0.9408], ["O", 0.6167, 0.6298, 0.7992], ["Hf", 0.6917, 0.1147, 0.7611], ["Hf", 0.073, 0.2933, 0.6426], ["O", 0.6172, 0.0933, 0.9899], ["O", 0.36, 0.4645, 0.8382], ["Hf", 0.3673, 0.5627, 0.7242], ["Hf", 0.1437, 0.7202, 0.6674], ["O", 0.6203, 0.0694, 0.5184], ["O", 0.8782, 0.3285, 0.8378], ["Hf", 0.0653, 0.1935, 0.7338], ["O", 0.5672, 0.1059, 0.897], ["O", 0.9011, 0.3836, 0.5197], ["O", 0.2062, 0.8157, 0.5525], ["O", 0.0249, 0.3615, 0.8876], ["O", 0.7953, 0.7015, 0.828], ["O", 0.365, 0.2349, 0.7818], ["Hf", 0.9331, 0.6789, 0.8621], ["O", 0.4237, 0.2459, 0.6066], ["O", 0.9561, 0.8946, 0.7494], ["O", 0.6662, 0.1567, 0.821], ["Hf", 0.0292, 0.294, 0.8228], ["O", 0.2577, 0.1619, 0.8767], ["O", 0.4006, 0.625, 0.7829], ["O", 0.332, 0.0391, 0.7642], ["O", 0.3858, 0.8278, 0.7495], ["Hf", 0.2394, 0.0816, 0.6512], ["O", 0.2688, 0.9988, 0.601], ["O", 0.9544, 0.2181, 0.6116], ["O", 0.8889, 0.8237, 0.6785], ["Hf", 0.7914, 0.7885, 0.5982], ["Hf", 0.8718, 0.3973, 0.8999], ["O", 0.2225, 0.4791, 0.752], ["Hf", 0.5803, 0.9691, 0.6546], ["O", 0.5638, 0.7945, 0.6926], ["O", 0.5141, 0.2569, 0.952], ["Hf", 0.8614, 0.142, 0.6524], ["O", 0.8925, 0.5483, 0.8903], ["O", 0.4159, 0.0871, 0.8449], ["O", 0.0113, 0.8485, 0.8183], ["O", 0.663, 0.7178, 0.8962], ["O", 0.632, 0.6429, 0.9842], ["O", 0.4354, 0.6614, 0.6706], ["O", 0.4067, 0.9056, 0.5262], ["O", 0.6965, 0.4759, 0.9391], ["O", 0.602, 0.3954, 0.7937], ["O", 0.8808, 0.7108, 0.746], ["Hf", 0.8786, 0.6528, 0.6847], ["O", 0.0582, 0.1703, 0.8627], ["Hf", 0.5869, 0.362, 0.9146], ["Hf", 0.2775, 0.1258, 0.8144], ["Hf", 0.9583, 0.0062, 0.7976], ["O", 0.4211, 0.4306, 0.7605], ["O", 0.5144, 0.8541, 0.8106], ["Hf", 0.5515, 0.0004, 0.9447], ["Hf", 0.2248, 0.9273, 0.7518], ["O", 0.5938, 0.6454, 0.4982], ["O", 0.1195, 0.6741, 0.9824], ["Hf", 0.0189, 0.9453, 0.6896], ["O", 0.6935, 0.813, 0.7644], ["Hf", 0.4446, 0.352, 0.559], ["O", 0.3433, 0.3088, 0.5198], ["Hf", 0.0648, 0.5332, 0.6009], ["Hf", 0.5607, 0.0219, 0.8435], ["O", 0.4804, 0.4726, 0.9383], ["O", 0.4998, 0.3284, 0.6724], ["O", 0.7789, 0.2479, 0.7637], ["Hf", 0.5887, 0.6019, 0.924], ["Hf", 0.8049, 0.9266, 0.8961], ["Hf", 0.4425, 0.1211, 0.7277], ["O", 0.4629, 0.687, 0.9451], ["O", 0.8497, 0.0306, 0.6102], ["O", 0.8103, 0.1713, 0.5464], ["O", 0.7981, 0.4623, 0.7816], ["O", 0.1446, 0.3074, 0.7026], ["O", 0.8858, 0.032, 0.6973], ["O", 0.0971, 0.0307, 0.7401], ["Hf", 0.1487, 0.8603, 0.8485], ["O", 0.1075, 0.9426, 0.9024], ["O", 0.2823, 0.7801, 0.6351], ["O", 0.0883, 0.7343, 0.8846], ["Hf", 0.3462, 0.3245, 0.6516], ["Hf", 0.4066, 0.8039, 0.9115], ["O", 0.8929, 0.3438, 0.9573], ["Hf", 0.5562, 0.628, 0.5613], ["O", 0.9388, 0.7842, 0.5762], ["O", 0.914, 0.0124, 0.858], ["O", 0.9967, 0.8422, 0.9734], ["Hf", 0.7245, 0.3123, 0.8193], ["O", 0.0357, 0.5655, 0.5431], ["Hf", 0.1549, 0.2727, 0.9005], ["Hf", 0.5648, 0.3774, 0.7276], ["Hf", 0.3779, 0.7618, 0.8102], ["Hf", 0.8044, 0.8862, 0.7293], ["O", 0.8089, 0.0072, 0.7765], ["Hf", 0.4088, 0.1793, 0.9025], ["O", 0.8836, 0.8004, 0.8965], ["O", 0.0081, 0.3655, 0.7623], ["O", 0.3627, 0.4418, 0.6], ["O", 0.7208, 0.3261, 0.8825], ["O", 0.2154, 0.24, 0.6266], ["O", 0.6979, 0.9335, 0.9431], ["Hf", 0.3572, 0.4442, 0.9021], ["Hf", 0.3424, 0.8668, 0.5845], ["O", 0.0071, 0.6355, 0.809], ["O", 0.4557, 0.889, 0.629], ["O", 0.5034, 0.4909, 0.5351], ["O", 0.974, 0.162, 0.7858], ["Hf", 0.0645, 0.8679, 0.5755], ["O", 0.5545, 0.0316, 0.7763], ["O", 0.7609, 0.6736, 0.642], ["O", 0.4677, 0.9638, 0.705], ["O", 0.6987, 0.7006, 0.5619], ["O", 0.7065, 0.3942, 0.7053], ["O", 0.2699, 0.8416, 0.9464], ["O", 0.5332, 0.5362, 0.7136], ["O", 0.9426, 0.2574, 0.6938], ["O", 0.0853, 0.1012, 0.6671], ["O", 0.5253, 0.1169, 0.6701], ["O", 0.6099, 0.0713, 0.6038], ["O", 0.0227, 0.9863, 0.5429], ["Hf", 0.3855, 0.8178, 0.6831], ["O", 0.2561, 0.5345, 0.9288], ["O", 0.4699, 0.3132, 0.8772], ["O", 0.5936, 0.2849, 0.566], ["Hf", 0.2875, 0.3713, 0.7923], ["O", 0.2694, 0.6876, 0.7045], ["O", 0.0664, 0.1896, 0.5168], ["Hf", 0.7648, 0.615, 0.7758], ["O", 0.5064, 0.9123, 0.8908], ["O", 0.2074, 0.7936, 0.791], ["O", 0.4711, 0.701, 0.8589], ["O", 0.1647, 0.2295, 0.7828], ["Hf", 0.5058, 0.5151, 0.8147], ["O", 0.3011, 0.8185, 0.8621], ["O", 0.4153, 0.6922, 0.5762], ["O", 0.7276, 0.2138, 0.6513], ["O", 0.3256, 0.476, 0.674], ["O", 0.2966, 0.3108, 0.9257], ["Hf", 0.0318, 0.7417, 0.7664], ["O", 0.07, 0.6323, 0.7174], ["O", 0.1163, 0.829, 0.7161], ["O", 0.068, 0.1884, 0.9455], ["O", 0.4672, 0.8753, 0.9717], ["O", 0.1839, 0.3496, 0.8427], ["Hf", 0.3555, 0.5915, 0.623], ["O", 0.764, 0.8882, 0.5429]]}, "structure_after_r2scan": {"lattice_angstrom": [[12.697, 0.0, 0.0], [0.0, 12.697, 0.0], [0.0, 0.0, 32.24]], "sites_fractional": [["Ga", 0.0119, 0.051, 0.4933], ["In", 0.2139, 0.2459, 0.4854], ["Ga", 0.9737, 0.4955, 0.4978], ["In", 0.2748, 0.8095, 0.4914], ["Ga", 0.495, 0.9955, 0.4938], ["In", 0.6746, 0.2372, 0.5088], ["Ga", 0.5202, 0.5292, 0.4789], ["In", 0.7191, 0.7619, 0.5032], ["Sb", 0.0975, 0.3894, 0.4409], ["Sb", 0.3715, 0.1219, 0.446], ["Sb", 0.1099, 0.8958, 0.4447], ["Sb", 0.37, 0.6408, 0.4436], ["Sb", 0.6148, 0.3697, 0.4422], ["Sb", 0.8638, 0.1442, 0.446], ["Sb", 0.6093, 0.877, 0.4423], ["Sb", 0.8731, 0.642, 0.4528], ["Ga", 0.9934, 0.2468, 0.3943], ["In", 0.2506, 0.9995, 0.3921], ["Ga", 0.9975, 0.7503, 0.397], ["In", 0.2474, 0.5003, 0.3944], ["Ga", 0.492, 0.2441, 0.3946], ["In", 0.753, 0.0022, 0.3956], ["Ga", 0.4979, 0.7501, 0.3934], ["In", 0.7585, 0.5071, 0.397], ["Sb", 0.1164, 0.125, 0.3446], ["Sb", 0.3836, 0.375, 0.3446], ["Sb", 0.1164, 0.625, 0.3446], ["Sb", 0.3836, 0.875, 0.3446], ["Sb", 0.6164, 0.125, 0.3446], ["Sb", 0.8836, 0.375, 0.3446], ["Sb", 0.6164, 0.625, 0.3446], ["Sb", 0.8836, 0.875, 0.3446], ["Ga", 0.0, 0.0, 0.2954], ["In", 0.25, 0.25, 0.2954], ["Ga", 0.0, 0.5, 0.2954], ["In", 0.25, 0.75, 0.2954], ["Ga", 0.5, 0.0, 0.2954], ["In", 0.75, 0.25, 0.2954], ["Ga", 0.5, 0.5, 0.2954], ["In", 0.75, 0.75, 0.2954], ["Sb", 0.1164, 0.375, 0.2462], ["Sb", 0.3836, 0.125, 0.2462], ["Sb", 0.1164, 0.875, 0.2462], ["Sb", 0.3836, 0.625, 0.2462], ["Sb", 0.6164, 0.375, 0.2462], ["Sb", 0.8836, 0.125, 0.2462], ["Sb", 0.6164, 0.875, 0.2462], ["Sb", 0.8836, 0.625, 0.2462], ["Ga", 0.0, 0.25, 0.1969], ["In", 0.25, 0.0, 0.1969], ["Ga", 0.0, 0.75, 0.1969], ["In", 0.25, 0.5, 0.1969], ["Ga", 0.5, 0.25, 0.1969], ["In", 0.75, 0.0, 0.1969], ["Ga", 0.5, 0.75, 0.1969], ["In", 0.75, 0.5, 0.1969], ["Sb", 0.1164, 0.125, 0.1477], ["Sb", 0.3836, 0.375, 0.1477], ["Sb", 0.1164, 0.625, 0.1477], ["Sb", 0.3836, 0.875, 0.1477], ["Sb", 0.6164, 0.125, 0.1477], ["Sb", 0.8836, 0.375, 0.1477], ["Sb", 0.6164, 0.625, 0.1477], ["Sb", 0.8836, 0.875, 0.1477], ["Ga", 0.0055, 0.0009, 0.0978], ["In", 0.2459, 0.2527, 0.094], ["Ga", 0.0046, 0.4909, 0.0957], ["In", 0.2577, 0.7439, 0.0994], ["Ga", 0.5086, 0.9926, 0.0984], ["In", 0.7569, 0.245, 0.0972], ["Ga", 0.4973, 0.4974, 0.0972], ["In", 0.754, 0.7456, 0.099], ["Sb", 0.1143, 0.377, 0.0371], ["Sb", 0.3848, 0.1122, 0.0503], ["Sb", 0.1412, 0.8884, 0.053], ["Sb", 0.3813, 0.6208, 0.0456], ["Sb", 0.6163, 0.3674, 0.0498], ["Sb", 0.895, 0.1264, 0.0439], ["Sb", 0.6302, 0.8718, 0.0494], ["Sb", 0.8815, 0.6152, 0.0488], ["Ga", 0.9814, 0.2563, 0.9859], ["In", 0.3106, 0.9576, 0.9912], ["Ga", 0.0185, 0.7482, 0.0178], ["In", 0.2206, 0.5422, 0.9905], ["Ga", 0.5311, 0.2082, 0.0049], ["In", 0.7617, 0.0032, 0.9949], ["Ga", 0.5124, 0.7405, 0.9996], ["In", 0.718, 0.5206, 0.0013], ["O", 0.3898, 0.0621, 0.9472], ["O", 0.5466, 0.5662, 0.6188], ["Hf", 0.0751, 0.4534, 0.7182], ["O", 0.5564, 0.2098, 0.7388], ["Hf", 0.5427, 0.8788, 0.7496], ["O", 0.8685, 0.0258, 0.9346], ["O", 0.1774, 0.9831, 0.8144], ["Hf", 0.9515, 0.2601, 0.5483], ["Hf", 0.8359, 0.364, 0.7291], ["Hf", 0.5946, 0.6358, 0.6738], ["O", 0.5658, 0.4963, 0.8686], ["O", 0.0749, 0.8634, 0.6368], ["O", 0.1952, 0.5975, 0.6173], ["O", 0.9105, 0.4841, 0.7004], ["O", 0.9969, 0.6341, 0.6381], ["O", 0.7025, 0.8776, 0.6519], ["Hf", 0.725, 0.0387, 0.5623], ["O", 0.0394, 0.365, 0.5852], ["O", 0.0802, 0.4391, 0.6554], ["Hf", 0.6295, 0.7523, 0.8391], ["O", 0.6804, 0.9103, 0.8492], ["Hf", 0.9989, 0.0552, 0.9035], ["O", 0.2533, 0.948, 0.6905], ["O", 0.6521, 0.9921, 0.7135], ["O", 0.3231, 0.1745, 0.687], ["O", 0.7176, 0.6086, 0.7119], ["Hf", 0.57, 0.2104, 0.6259], ["Hf", 0.1068, 0.7891, 0.9395], ["O", 0.6064, 0.6249, 0.7974], ["Hf", 0.6768, 0.1106, 0.7613], ["Hf", 0.0637, 0.2831, 0.6418], ["O", 0.6115, 0.0904, 0.9891], ["O", 0.3515, 0.4603, 0.8358], ["Hf", 0.3579, 0.5551, 0.7228], ["Hf", 0.1371, 0.7113, 0.6667], ["O", 0.611, 0.0747, 0.5155], ["O", 0.871, 0.3148, 0.8362], ["Hf", 0.0523, 0.1794, 0.7324], ["O", 0.5584, 0.102, 0.8973], ["O", 0.8998, 0.3804, 0.5176], ["O", 0.1977, 0.8106, 0.5524], ["O", 0.0228, 0.3535, 0.8828], ["O", 0.7859, 0.6937, 0.8255], ["O", 0.356, 0.2275, 0.7804], ["Hf", 0.9217, 0.6698, 0.8614], ["O", 0.4151, 0.2379, 0.6036], ["O", 0.9287, 0.8773, 0.7442], ["O", 0.6559, 0.1529, 0.8217], ["Hf", 0.0223, 0.2811, 0.8204], ["O", 0.2471, 0.1447, 0.8787], ["O", 0.3939, 0.6184, 0.7811], ["O", 0.3179, 0.0363, 0.7633], ["O", 0.3709, 0.8264, 0.7504], ["Hf", 0.231, 0.0737, 0.6515], ["O", 0.2659, 0.9928, 0.6018], ["O", 0.9528, 0.1995, 0.6086], ["O", 0.8874, 0.8069, 0.6735], ["Hf", 0.7841, 0.8014, 0.6056], ["Hf", 0.8699, 0.386, 0.8968], ["O", 0.2147, 0.4696, 0.75], ["Hf", 0.5673, 0.9644, 0.6556], ["O", 0.5428, 0.7833, 0.6958], ["O", 0.5082, 0.2562, 0.9518], ["Hf", 0.8516, 0.1327, 0.648], ["O", 0.8843, 0.5381, 0.8892], ["O", 0.407, 0.086, 0.8444], ["O", 0.0043, 0.846, 0.8128], ["O", 0.6536, 0.7111, 0.8953], ["O", 0.6199, 0.6459, 0.9826], ["O", 0.4229, 0.653, 0.6701], ["O", 0.3984, 0.9032, 0.5259], ["O", 0.6759, 0.4748, 0.9407], ["O", 0.596, 0.3904, 0.7914], ["O", 0.8767, 0.6816, 0.7434], ["Hf", 0.8705, 0.6383, 0.6817], ["O", 0.0504, 0.1592, 0.8604], ["Hf", 0.5771, 0.3608, 0.9135], ["Hf", 0.2655, 0.1205, 0.8148], ["Hf", 0.9383, 0.993, 0.7924], ["O", 0.4143, 0.4224, 0.7586], ["O", 0.5053, 0.842, 0.8095], ["Hf", 0.5436, 0.9962, 0.9449], ["Hf", 0.2154, 0.9184, 0.7532], ["O", 0.6019, 0.6367, 0.5013], ["O", 0.1172, 0.6715, 0.9825], ["Hf", 0.0097, 0.9319, 0.689], ["O", 0.6868, 0.8119, 0.7568], ["Hf", 0.4391, 0.3477, 0.5568], ["O", 0.3401, 0.307, 0.5169], ["Hf", 0.0624, 0.526, 0.6001], ["Hf", 0.5501, 0.019, 0.844], ["O", 0.4638, 0.4701, 0.9343], ["O", 0.4941, 0.3217, 0.669], ["O", 0.7671, 0.2414, 0.7626], ["Hf", 0.5722, 0.5991, 0.923], ["Hf", 0.7937, 0.9192, 0.8942], ["Hf", 0.4294, 0.1155, 0.7279], ["O", 0.4481, 0.6842, 0.9451], ["O", 0.8276, 0.0139, 0.6087], ["O", 0.8047, 0.1766, 0.5449], ["O", 0.7922, 0.4555, 0.7797], ["O", 0.1311, 0.2959, 0.7018], ["O", 0.8751, 0.0214, 0.6923], ["O", 0.0758, 0.0138, 0.743], ["Hf", 0.1374, 0.8485, 0.8467], ["O", 0.0953, 0.933, 0.9002], ["O", 0.2719, 0.7771, 0.6354], ["O", 0.0743, 0.7264, 0.8839], ["Hf", 0.339, 0.3163, 0.6487], ["Hf", 0.3944, 0.8005, 0.9107], ["O", 0.8904, 0.3322, 0.9537], ["Hf", 0.5489, 0.6291, 0.5624], ["O", 0.9235, 0.7825, 0.5777], ["O", 0.9016, 0.0027, 0.8549], ["O", 0.99, 0.8366, 0.9727], ["Hf", 0.7165, 0.3061, 0.8186], ["O", 0.0368, 0.559, 0.5421], ["Hf", 0.147, 0.2588, 0.8997], ["Hf", 0.557, 0.3703, 0.7251], ["Hf", 0.367, 0.7523, 0.8097], ["Hf", 0.7807, 0.8899, 0.7159], ["O", 0.7928, 0.0035, 0.7711], ["Hf", 0.399, 0.1738, 0.9023], ["O", 0.8717, 0.7929, 0.895], ["O", 0.998, 0.3561, 0.7607], ["O", 0.3533, 0.432, 0.5983], ["O", 0.7132, 0.3277, 0.8814], ["O", 0.2055, 0.231, 0.626], ["O", 0.6877, 0.9267, 0.9418], ["Hf", 0.3421, 0.4346, 0.8992], ["Hf", 0.335, 0.8595, 0.5846], ["O", 0.0017, 0.6322, 0.8097], ["O", 0.4506, 0.8771, 0.6289], ["O", 0.4974, 0.4887, 0.5356], ["O", 0.9604, 0.1515, 0.7838], ["Hf", 0.0539, 0.86, 0.5746], ["O", 0.5393, 0.0271, 0.7779], ["O", 0.7536, 0.6648, 0.6399], ["O", 0.4542, 0.9588, 0.7046], ["O", 0.6761, 0.7197, 0.5693], ["O", 0.6988, 0.3846, 0.7033], ["O", 0.2596, 0.8413, 0.9457], ["O", 0.5247, 0.5292, 0.7121], ["O", 0.9294, 0.245, 0.6914], ["O", 0.0783, 0.0907, 0.6699], ["O", 0.5129, 0.112, 0.6683], ["O", 0.6048, 0.054, 0.6031], ["O", 0.0137, 0.9808, 0.5429], ["Hf", 0.3741, 0.8106, 0.6838], ["O", 0.2412, 0.5218, 0.9279], ["O", 0.4585, 0.3083, 0.8766], ["O", 0.5872, 0.2776, 0.5643], ["Hf", 0.2825, 0.3647, 0.7904], ["O", 0.2607, 0.682, 0.7051], ["O", 0.0653, 0.1849, 0.5158], ["Hf", 0.754, 0.6064, 0.7732], ["O", 0.4934, 0.9101, 0.8906], ["O", 0.1998, 0.7828, 0.791], ["O", 0.4618, 0.6958, 0.8592], ["O", 0.1528, 0.2156, 0.7804], ["Hf", 0.4993, 0.5077, 0.8129], ["O", 0.2883, 0.8045, 0.8624], ["O", 0.4054, 0.6889, 0.5756], ["O", 0.7199, 0.2075, 0.6454], ["O", 0.3207, 0.4664, 0.6727], ["O", 0.2871, 0.3002, 0.9249], ["Hf", 0.017, 0.7311, 0.7637], ["O", 0.0642, 0.6204, 0.7156], ["O", 0.106, 0.8189, 0.7162], ["O", 0.0578, 0.1765, 0.9435], ["O", 0.4577, 0.8723, 0.9722], ["O", 0.1868, 0.3285, 0.8412], ["Hf", 0.3528, 0.5809, 0.6215], ["O", 0.7466, 0.8915, 0.5484]]}, "definitions": "The barrier for holes is the channel's valence edge less the insulator's, and that for electrons is the insulator's conduction edge less the channel's. By our own rule, the glass's valence edge passes over one filled level for every 20 anions, which in oxides usually puts it 0.2 to 0.7 eV under the highest, and with nitrogen can put it further. Its conduction edge passes over up to as many empty levels that are spread over fewer than ten atoms.", "notes_on_the_results": {"caveats": ["The channel has next to no gap in this calculation, and any that the real one has would lower the barrier for electrons."]}, "run_times": ["r²SCAN and HSE06 on the channel's crystal in our DFT code (8 atoms): 296 s on 16 vCPUs (Intel Xeon).", "melt, quench and vibrations of the glass with PET-MAD, 6 runs (99 atoms): 858 to 1,550 s each on 4 vCPUs (AMD EPYC, Intel Xeon).", "r²SCAN relaxation of the glass in our DFT code, 6 runs (99 atoms): 121 to 575 s each on 16 vCPUs (AMD EPYC, Intel Xeon).", "levels of the glass in our DFT code, once with HSE06 and twice with dielectric-dependent PBE0, 6 runs (99 atoms): 457 to 883 s each on 16 vCPUs (AMD EPYC, Intel Xeon).", "melt and quench of the insulator on the channel with PET-MAD, 10 runs (262 atoms): 839 to 2,691 s each on 16 vCPUs (AMD EPYC, Intel Xeon).", "r²SCAN relaxation of the stack in our DFT code, 10 runs (262 atoms): 435 to 2,194 s each on 16 vCPUs (AMD EPYC, Intel Xeon)."]}